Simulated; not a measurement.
{"formula": "CuZn2F6", "space_group": "P4_2/mnm", "property": "Bader charges", "method": {"name": "r²SCAN+U (U = 3 eV on Cu), with Bader's analysis of the density", "program": "our DFT code", "known_error": "In our tests on over 100 crystals, our DFT code's and VASP's mean charges of an element differed by 0.01 e in the median, and by about 0.3 e at most, in perchlorates, where our DFT code's match a calculation with all the electrons."}, "notes": ["A Bader charge is not an oxidation state: in a salt it's usually smaller, and in an alloy it also counts how the atoms share the space.", "Our own script averages the atoms' charges, and gives any maximum of the density on a bond between two like atoms of a non-metal or metalloid to those atoms.", "The remaining notes are on the crystal's structure and ground state.", "In our tests on five chlorides and bromides, the gap in r²SCAN with a U was up to 1.5 eV too narrow. We have tested no fluoride, whose gap may be several eV too narrow.", "r²SCAN+U can choose the wrong magnetic order, or give one to a crystal that really has none."], "values": {"mean_charges_e": {"Cu": 1.47, "Zn": 1.53, "F": -0.76}, "mean_basin_volumes_Å3": {"Cu": 8.8, "Zn": 8.6, "F": 12.7}}, "structure": {"cell": {"a": 4.622, "c": 9.585}, "sites": [["Cu", "2a", 0, 0, 0], ["Zn", "4e", 0, 0, 0.3326], ["F", "4f", 0.2944, 0.2944, 0], ["F", "8j", 0.3006, 0.3006, 0.3316]], "relaxed_in": "r²SCAN+U (U = 3 eV on Cu)", "starting_structure": "a calculated one from the Alexandria database"}, "ground_state": {"method": "r²SCAN+U", "program": "our DFT code", "energy_above_hull_meV_per_atom": 12, "magnetic_order": "antiferromagnetic"}, "run_times": {"this_property": ["Our DFT code, r²SCAN+U single point with Bader charges (36 atoms, 96 k-points, spin-polarised): 69 s on 16 vCPUs (AMD EPYC)."]}}